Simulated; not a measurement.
{"material": "amorphous C₈₀H₂₀ at 2.340 g/cm³", "nominal_atomic_percent": {"C": 80.0, "H": 20.0}, "how_its_cells_were_made": "Learned potentials (NEPs) cooled 6 melts of about 116 atoms (starting temperature 4000 K) at 35 to 560 K/ps, at the stated density. Of several coolings of each, the amorphous one of lowest energy was annealed by the learned potential PET-MAD. The amorphous ones were 5 from NEP89. VASP, in r²SCAN+rVV10 without spin, then relaxed each glass's atoms at 0 K. Springs hindered gas molecules from forming while it was hot. The density is an input. So fast a quench leaves far more dangling bonds than a real film has, and the composition may really crystallise or unmix.", "remarks": ["Some of these results are doubtful; see the notes after them."], "cell": "Number 4 of 5. One cell's values scatter about the glass's.", "atoms_in_the_cell": {"C": 95, "H": 24}, "structure": {"method": "A learned potential's quench, last relaxed in r²SCAN+rVV10 by our DFT code.", "cubic_cell_side_angstrom": 9.386, "positions_angstrom": {"C": [[2.93, 8.57, 7.01], [5.81, 0.86, 4.39], [7.06, 6.34, 2.4], [5.8, 2.01, 8.44], [8.95, 2.85, 4.29], [3.27, 4.32, 0.04], [0.04, 1.69, 3.7], [0.23, 8.73, 3.24], [3.48, 0.57, 9.0], [5.81, 1.11, 0.24], [0.93, 5.09, 6.4], [7.84, 4.38, 1.05], [7.39, 6.86, 8.84], [8.55, 3.72, 2.08], [1.36, 5.88, 2.02], [1.9, 7.34, 4.28], [8.56, 8.57, 2.19], [9.08, 0.47, 4.14], [6.12, 7.94, 4.73], [4.35, 4.37, 6.03], [1.92, 2.45, 6.14], [6.35, 1.59, 7.25], [3.7, 4.84, 2.36], [7.17, 6.41, 6.38], [0.56, 7.33, 3.69], [4.5, 0.62, 4.0], [3.37, 2.46, 1.24], [4.95, 3.2, 8.1], [3.93, 0.2, 7.52], [0.17, 3.87, 8.73], [3.94, 3.81, 1.27], [4.0, 6.15, 1.47], [2.65, 6.36, 4.94], [4.76, 5.13, 4.83], [0.92, 3.92, 7.41], [2.55, 8.45, 3.78], [5.97, 2.31, 4.62], [3.26, 2.02, 9.34], [6.98, 6.8, 5.0], [0.2, 1.42, 7.53], [2.63, 7.81, 0.51], [0.2, 2.84, 1.61], [8.79, 3.1, 5.63], [3.43, 3.19, 8.43], [4.82, 2.95, 3.76], [3.9, 8.75, 4.09], [0.45, 2.62, 6.61], [3.09, 1.73, 2.37], [0.68, 3.05, 0.31], [4.5, 4.29, 3.59], [2.14, 5.33, 5.83], [4.03, 1.82, 3.38], [1.26, 7.19, 8.14], [8.4, 7.09, 1.89], [5.27, 8.94, 7.38], [3.8, 7.58, 1.38], [7.32, 7.31, 7.52], [0.57, 0.09, 6.91], [1.64, 8.63, 7.8], [4.72, 7.68, 4.54], [4.71, 8.63, 1.45], [8.4, 3.83, 3.45], [7.6, 8.66, 7.22], [7.33, 4.89, 8.22], [4.68, 0.27, 0.51], [4.06, 6.44, 4.8], [0.7, 1.86, 2.43], [1.54, 6.72, 0.82], [8.5, 7.07, 0.36], [6.51, 0.14, 7.31], [8.12, 0.05, 5.09], [5.01, 6.15, 8.68], [6.43, 5.75, 9.18], [2.21, 5.03, 2.66], [0.41, 7.07, 9.35], [7.29, 5.97, 3.92], [1.86, 1.0, 2.41], [5.14, 3.39, 6.67], [2.48, 6.62, 9.03], [6.71, 9.21, 4.69], [6.85, 5.33, 1.23], [8.24, 4.27, 9.04], [0.22, 6.52, 2.65], [8.71, 8.79, 6.3], [6.99, 0.73, 0.85], [3.69, 5.73, 9.35], [7.79, 0.1, 1.57], [2.2, 9.1, 9.21], [7.95, 4.29, 5.7], [7.81, 4.76, 4.32], [2.45, 3.44, 7.25], [5.93, 2.44, 6.13], [1.65, 9.21, 3.01], [7.44, 5.08, 6.76], [3.09, 4.48, 6.43]], "H": [[5.35, 4.04, 8.63], [5.22, 7.91, 7.1], [0.07, 5.65, 6.12], [1.56, 2.5, 0.11], [5.0, 7.23, 8.77], [0.88, 1.53, 8.36], [1.81, 4.52, 3.52], [2.76, 8.7, 5.96], [5.6, 8.57, 2.06], [5.03, 3.74, 1.16], [4.98, 5.93, 7.61], [8.59, 1.43, 7.96], [1.45, 0.23, 0.41], [6.25, 7.05, 2.38], [9.03, 7.77, 6.04], [2.22, 4.37, 0.31], [1.14, 0.28, 6.0], [2.12, 2.86, 5.15], [2.32, 1.45, 6.15], [3.93, 1.11, 6.92], [0.93, 6.63, 7.28], [6.89, 2.69, 4.21], [5.81, 5.26, 4.92], [3.36, 7.58, 7.13]]}}, "density": {"method": "It's an input.", "g_per_cm3": 2.34}, "pressure": {"method": "The static pressure at that density, in r²SCAN+rVV10 by our DFT code.", "known_error": "It was within 1.5 GPa of VASP's in 19 films. It depends on the quench, and isn't a prediction of a deposited film's stress.", "gpa": 8.7}, "thermal_conductivity": {"method": "Calculated by the harmonic theory of Allen and Feldman, in r²SCAN+rVV10 without spin, by our plane-wave PAW DFT code. That relaxed the cell's atoms again at its volume, to 0.003 eV/Å, and found its force constants by perturbation theory, at 500 eV and the k-point (¼, ¼, ¼). They were interpolated to 4×4×4 wavevectors. The long-ranged forces of the Born charges are left out in this cell, where the filled and empty levels at that k-point, which may be a defect's, lie within 0.5 eV, and the levels there are smeared by 0.05 eV. A mode's diffusivity sums its couplings to the others by the heat flux, and we gave that sum's delta function a Gaussian's standard deviation of 2.7 meV, which is four spacings of the lower half of the modes. The modes have Bose–Einstein statistics, and the structure is frozen at every temperature. Anharmonicity, the long free paths of sound waves, any electrons' heat and a film's interfaces are left out.", "known_error": "It failed its check, and can read far too low. For 17 films of silicon nitride, silicon and carbon at room temperature, it gave a median 0.7 of the measured value, and 0.4 to 1.0 for eight in ten. It told them apart no better than one constant does. Hydrogenated silicon came out at a third of the measured value, and a bulk diamond-like carbon at under a tenth. Three carbon films read 0.8 to 1.5 at room temperature, and 0.4 to 0.9 at 100 K.", "cautions": ["Some of these results are doubtful; see the notes after them."], "at_300_k_w_per_m_k": 1.59, "along_x_y_and_z_at_300_k_w_per_m_k": [1.4, 1.74, 1.64], "by_temperature_w_per_m_k": {"100 K": 0.432, "150 K": 0.764, "200 K": 1.08, "250 K": 1.36, "300 K": 1.59, "400 K": 1.95, "500 K": 2.19, "600 K": 2.35}, "notes_on_the_results": {"cautions": ["In this cell, halving or doubling the Gaussian changes the value at 100 K by 22%."]}}, "notes_on_the_results": {"remarks": ["1 of the 6 melts ended with crystallites or stacked layers, and is left out."]}, "run_times": ["r²SCAN+rVV10 relaxation, perturbation theory and Allen–Feldman sums in our DFT code (119 atoms): 405 s on 16 vCPUs (AMD EPYC)."]}